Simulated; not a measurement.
{"reaction": "[TiCl₃(H₂O)₃]⁺ + Cl⁻ ⇌ [TiCl₄(H₂O)₂] + H₂O", "what": "Binding of Cl⁻, to give Ti(IV) with 4 × chloride, at a net charge of 0", "ligand": {"name": "chloride", "as_a_neutral_molecule": "HCl", "SMILES_without_its_movable_protons,_and_with_its_donors_numbered": "[Cl-:1]"}, "about": "An equilibrium in water at 25 °C and infinite dilution, of the sort that decides what wet etches, cleans and polishes dissolve and keep in solution. A complex here has one central atom, and is given in its lowest form found, with whatever number of bound waters that has. Ions and ligands are crossed to fill series, so many of these species would really precipitate, polymerise or react further, or form too slowly to be seen, and none of that is considered.", "series": ["Binding of Cl⁻, to give M(IV) with 4 × chloride, at a net charge of 0", "Binding of L, with a charge of −1, to give Ti(IV) with 4 × L, at a net charge of 0", "Binding of Cl⁻, to give Ti(IV) with n × chloride, at a net charge of +4 − n"], "method": {"solvent": "There are two models of the water, both inside a continuum. The fuller one gives each solute 12 explicit outer waters, beyond any that are bound to its centre. The other has no outer waters. The continuum has no hydrogen bonds, and hydrates small or highly charged ions too weakly, so without outer waters a reaction that neutralises charge is often too favourable by many powers of ten.", "structures": "The learned potential OrbMol-v2, with a cheap continuum and corrections from DFT, searched the number of bound waters, the donors, the protons' places, the shape and the conformation. The lowest forms were then relaxed in B3LYP-D4 by PySCF, in C-PCM water with SMD's radii, with def2-SVP on H to F, def2-TZVP on heavier atoms (less the main groups' f functions), and diffuse functions on N, chalcogens and halogens. They were ranked by their free energy in ωB97M-V, the main method, less 8 kJ/mol for each bound water, which is our estimate of its gain from outer waters. The lowest was given outer waters, as were any close second and any likely form with one or two more bound waters, which may last only among outer ones. The lowest of those was then taken, by that method and the potential's vibrations, or by DFT's own where those were in doubt. It's used in every method. The model with no outer waters uses the form from which that cluster was begun, which needn't be its own lowest. Except under its clusters, a species is described below as it is with no outer waters.", "outer_waters": "The learned potential searched about 250 arrangements of the outer waters on that form, and B3LYP-D4 relaxed the whole of the likeliest cluster in which the solute keeps its protons and ligands. Its vibrations are from one-sided differences of DFT's forces, less the potential's estimate of their anharmonic error. A solute X has the chemical potential of X(H₂O)₁₂, less that of (H₂O)₁₂ at a twelfth of the liquid's concentration. One minimum so stands for the liquid's many arrangements. Bound waters may come off as it relaxes, which leaves more than 12 outer ones, and those further ones are subtracted at water's own chemical potential. The solute's conformation isn't searched again among the waters, so it may keep an inner hydrogen bond that they would really open. A free ligand, or an ion with only water's ligands, usually has the mean of two or three independent searches. Any CCSD(T) value with outer waters is ωB97M-V's, plus what CCSD(T) changes in the reaction without them, in which each proton is for this counted as H₃O⁺ less H₂O. There is none if a species has another form among the waters.", "free_energies": "All methods share the terms for nuclear motion: a rigid rotor with B3LYP-D4's unscaled harmonic vibrations, from differences of its forces, with Grimme's free-rotor entropy for modes under about 100 cm⁻¹. Small imaginary wavenumbers, which waters' nearly free turns often give, count as real. The terms include the spin's multiplicity and the symmetry number, which for a complex and its clusters is that of its donors on the nearest ideal polyhedron, halved if it's chiral and its ligand isn't. A linear complex has the whole molecule's, if that is larger. Other forms, conformers and orbital degeneracy aren't counted. Solutes are at 1 mol/L, and water is the pure liquid.", "stand_ins": "So it searched again, with a closed-shell element standing in for the centre, for the outer waters of [TiCl₃(H₂O)₃]⁺, and for the outer waters of [TiCl₄(H₂O)₂]. DFT relaxed both results with the real element, and the second was taken if it was clearly lower or a new form.", "energies": "Final energies are single points by PySCF, in the def2-TZVPD basis with density fitting, in SMD's continuum of water at 25 °C, with SMD18's radii for Br and I and at least 2 Å for each metal. Elements past Kr have def2's scalar-relativistic core potentials, and there is no other relativity, no spin–orbit coupling and no counterpoise correction. The second continuum is C-PCM, with 1.2 times the van der Waals radii (1.32 Å for H, and at least 2.4 Å for metals) and no surface tensions. The values in a vacuum are on the same structures. There most ions with two or more negative charges don't bind their last electrons, which only the basis holds in. CCSD(T) is a composite estimate of its basis limit in a vacuum, with ωB97M-V's solvation energy added: Hartree–Fock in quadruple zeta, MP2's correlation extrapolated from triple and quadruple zeta (both by PySCF), and Psi4's DLPNO-CCSD(T) less its local MP2 in triple zeta, with its normal cut-offs, but for a tight one on pairs and looser ones on triples. The bases are jun-cc-pV(n+d)Z for H, B to F and Al to Cl, cc-pwCVnZ for the d block, and aug-cc-pwCVnZ less its highest diffuse shell for the heavier p block, with core potentials from Cu on. The d block's outer cores and the heavier p block's d shells are correlated, and other cores are frozen. On 14 small reactions of ours, the local approximation was 0.014 eV (0.6% of their mean size) from canonical CCSD(T) on average, and at most 0.04 eV (3%), and bound every complex a little too weakly. The local approximation can err more for a metal's oxo ions than for other species. On seven such reactions it was within 0.04 eV of canonical CCSD(T) for four, and off by 1.0, 2.2 and 2.3 powers of ten for the rest, the last being for HMnO₄'s pKa with no outer waters, which it puts at −2.0 against the canonical −4.3 (about 50% off).", "water": "With outer waters, a water molecule's chemical potential is the step from (H₂O)₁₂ to (H₂O)₁₃, by the means of about 16 searches of each. Without them, it's that of one molecule in the continuum, at 55.34 mol/L.", "properties": "Charges, spins and Wiberg's bond orders are of ωB97M-V's orbitals in SMD, in intrinsic atomic orbitals that are built on the free atoms' Hartree–Fock orbitals. The frontier levels are that calculation's too, where the lowest empty one is often a diffuse state, and the dipole is about the centre of mass.", "tests": "Of 464 species that were searched again with twice the starts, 13 came out over 14 kJ/mol lower with outer waters, which is 2.5 powers of ten in a constant, and 13 as much higher. The largest fall was 25 kJ/mol. Of 925 searches of outer waters on ions that had several, 1 ended over 25 kJ/mol above their middle one, or the lower of two. Such a stray is left out, but wouldn't be noticed in a complex with a ligand, which nearly always has only one. In 189 reactions with no outer waters, ωB97M-V/def2-QZVPPD was 2.9 kJ/mol from the main method on average (4.2% of their free energies' mean size). In 189 reactions with no outer waters, ωB97M-V by Psi4 was 0.9 kJ/mol from the main method on average (1.3% of their free energies' mean size).", "runs": "The runs below include those on rival forms, whose warnings needn't apply to the forms that are used."}, "results": [{"model": "with 12 outer waters", "equation": "[TiCl₃(H₂O)₃]⁺ + Cl⁻ ⇌ [TiCl₄(H₂O)₂] + H₂O", "known_error": "Against 553 binding constants that were measured, or follow from measured constants, ωB97M-V's values with 12 outer waters were 2.5 powers of ten off on average (50% of their mean size), with a mean error of +1.8. The other methods' average misses were: PBE0-D3(BJ) 3.3, r²SCAN-D4 2.9, CCSD(T) 2.5 (on 131). Between like-charged cases that differ only in the ion or the ligand, the 2741 changes were off by 67% of their measured mean size, and 92% of the 1754 of a power of ten or more had the right sign. Within one oxidation state, the 2708 changes were off by 67% of their measured mean size, and 92% of the 1736 of a power of ten or more had the right sign. The check of ωB97M-V, whose marks were 2 powers of ten, 50% and 85%, was missed. For the 270 with a ligand that we class, like this one, as binding by one donor, the mean error was +0.3, with a standard deviation of 1.9. For the 47 with this case's charges, the mean error was +0.0, with a standard deviation of 2.1. For the 39 with this ligand, the mean error was −1.0, with a standard deviation of 2.0. Too few have this ion to give an error for those.", "scatter": "Independent searches of one solute's outer waters scatter by about 6 kJ/mol, which here is a standard deviation of about 1.5 in the value.", "log₁₀ K of binding": {"ωB97M-V": -1.5, "PBE0-D3(BJ)": -1.1, "r²SCAN-D4": -1.8, "CCSD(T)": -0.2}, "agreement": "The 4 methods agree in sign, and span 1.6, or 107% of ωB97M-V's value. They share the structures and the model of the water, whose errors aren't in that spread."}, {"model": "with no outer waters", "equation": "[TiCl₃(H₂O)₃]⁺ + Cl⁻ ⇌ [TiCl₄(H₂O)₂] + H₂O", "known_error": "Against 553 binding constants that were measured, or follow from measured constants, ωB97M-V's values with no outer waters were 9.3 powers of ten off on average (185% of their mean size), with a mean error of +9.3. The other methods' average misses were: PBE0-D3(BJ) 10.0, r²SCAN-D4 10.1, LC-ωPBE-D3(BJ) 10.4, CCSD(T) 9.1 (on 188). Between like-charged cases that differ only in the ion or the ligand, the 2741 changes were off by 121% of their measured mean size, and 93% of the 1754 of a power of ten or more had the right sign. Within one oxidation state, the 2708 changes were off by 120% of their measured mean size, and 93% of the 1736 of a power of ten or more had the right sign. The check of ωB97M-V, whose marks were 2 powers of ten, 50% and 85%, was missed. For the 270 with a ligand that we class, like this one, as binding by one donor, the mean error was +6.9, with a standard deviation of 5.1. For the 47 with this case's charges, the mean error was +7.4, with a standard deviation of 4.2. For the 39 with this ligand, the mean error was +8.3, with a standard deviation of 4.2. Too few have this ion to give an error for those.", "log₁₀ K of binding": {"ωB97M-V": 10.8, "PBE0-D3(BJ)": 11.9, "r²SCAN-D4": 11.6, "LC-ωPBE-D3(BJ)": 11.3, "CCSD(T)": 12.1}, "agreement": "The 5 methods agree in sign, and span 1.3, or 12% of ωB97M-V's value. They share the structures and the model of the water, whose errors aren't in that spread.", "in_another_continuum": {"ωB97M-V in C-PCM": 10.4}}], "free_energy's_parts_kJ_per_mol": {"ωB97M-V energy in a vacuum": -579.3, "ωB97M-V SMD solvation": 524.2, "B3LYP-D4 nuclear motion, with spin and symmetry": -6.4, "total with no outer waters": -61.5, "ωB97M-V change to the model with outer waters": 70.1, "total with 12 outer waters": 8.6}, "species": [{"species": "[TiCl₃(H₂O)₃]⁺", "spin": "singlet", "coordination_number": 6, "shape": "octahedral", "opposite_each_other": ["Cl and H₂O", "Cl and H₂O", "Cl and H₂O"], "bonds_to_the_centre": [{"donor": "Cl", "B3LYP-D4_lengths_Å": [2.238, 2.238, 2.238], "ωB97M-V_bond_orders": [1.04, 1.04, 1.04]}, {"donor": "H₂O", "B3LYP-D4_lengths_Å": [2.106, 2.107, 2.108], "ωB97M-V_bond_orders": [0.37, 0.36, 0.36]}], "ωB97M-V_charges_e": {"Ti": 1.2, "Cl, on average": -0.3, "H₂O, on average": 0.24}, "most_positive_proton": {"on": "O", "ωB97M-V_charge_e": 0.454, "B3LYP-D4_bond_length_Å": 0.974}, "ωB97M-V_levels_eV": {"highest filled": -11.079, "lowest empty": -1.741}, "ωB97M-V_dipole_D": 18.2, "ωB97M-V_SMD_solvation_energy_kJ_per_mol": -384.5, "CCSD_T1_diagnostic": 0.0252, "B3LYP-D4_zero_point_energy_kJ_per_mol": 204.9, "symmetry_number": 3, "searched": {"relaxations by the learned potential": 352, "constitutions ranked by DFT": 13, "forms that DFT began to relax": 7}, "its_clusters_with_outer_waters": [{"hydrogen_bonds_given_to_the_outer_waters": 6, "hydrogen_bonds_taken_from_them": 1, "ωB97M-V_charge_on_them_e": 0.62, "B3LYP-D4_bonds_to_the_centre_Å": {"Cl": [2.284, 2.287, 2.291], "H₂O": [2.007, 2.031, 2.091]}, "ωB97M-V_chemical_potential_less_that_with_no_outer_waters_kJ_per_mol": -47.5}]}, {"species": "Cl⁻", "spin": "singlet", "ωB97M-V_most_negative_donor's_charge_e": -1.0, "ωB97M-V_levels_eV": {"highest filled": -8.9, "lowest empty": 2.17}, "ωB97M-V_dipole_D": 0.0, "ωB97M-V_SMD_solvation_energy_kJ_per_mol": -269.7, "CCSD_T1_diagnostic": 0.0066, "B3LYP-D4_zero_point_energy_kJ_per_mol": 0.0, "symmetry_number": 1, "its_clusters_with_outer_waters": [{"hydrogen_bonds_given_to_the_outer_waters": 0, "hydrogen_bonds_taken_from_them": 4, "ωB97M-V_charge_on_them_e": -0.25, "ωB97M-V_chemical_potential_less_that_with_no_outer_waters_kJ_per_mol": -32.2}, {"hydrogen_bonds_given_to_the_outer_waters": 0, "hydrogen_bonds_taken_from_them": 4, "ωB97M-V_charge_on_them_e": -0.27, "ωB97M-V_chemical_potential_less_that_with_no_outer_waters_kJ_per_mol": -30.5}, {"hydrogen_bonds_given_to_the_outer_waters": 0, "hydrogen_bonds_taken_from_them": 4, "ωB97M-V_charge_on_them_e": -0.26, "ωB97M-V_chemical_potential_less_that_with_no_outer_waters_kJ_per_mol": -31.9}]}, {"species": "[TiCl₄(H₂O)₂]", "spin": "singlet", "coordination_number": 6, "shape": "octahedral", "opposite_each_other": ["Cl and Cl", "Cl and H₂O", "Cl and H₂O"], "bonds_to_the_centre": [{"donor": "Cl", "B3LYP-D4_lengths_Å": [2.249, 2.25, 2.306, 2.307], "ωB97M-V_bond_orders": [1.01, 1.01, 0.84, 0.83]}, {"donor": "H₂O", "B3LYP-D4_lengths_Å": [2.176, 2.177], "ωB97M-V_bond_orders": [0.3, 0.3]}], "ωB97M-V_charges_e": {"Ti": 1.09, "Cl, on average": -0.37, "H₂O, on average": 0.19}, "most_positive_proton": {"on": "O", "ωB97M-V_charge_e": 0.441, "B3LYP-D4_bond_length_Å": 0.972}, "ωB97M-V_levels_eV": {"highest filled": -10.635, "lowest empty": -1.481}, "ωB97M-V_dipole_D": 12.01, "ωB97M-V_SMD_solvation_energy_kJ_per_mol": -99.2, "CCSD_T1_diagnostic": 0.0243, "B3LYP-D4_zero_point_energy_kJ_per_mol": 142.1, "symmetry_number": 2, "searched": {"relaxations by the learned potential": 352, "constitutions ranked by DFT": 13, "forms that DFT began to relax": 9}, "B3LYP-D4_harmonic_wavenumbers_cm⁻¹": "82 94 101 115 132 169 170 176 190 197 204 252 264 325 340 348 364 376 410 601 641 1568 1572 3727 3730 3806 3808", "B3LYP-D4_atoms_Å": "Ti 0.000 0.000 0.000; Cl -1.729 1.504 0.265; Cl 1.182 0.654 1.798; Cl 1.134 1.193 -1.533; Cl 1.122 -1.985 -0.343; O -1.247 -1.243 1.280; O -1.291 -0.784 -1.567; H -1.225 -2.209 1.174; H -2.178 -0.999 1.418; H -1.257 -1.732 -1.780; H -2.229 -0.529 -1.581", "its_clusters_with_outer_waters": [{"hydrogen_bonds_given_to_the_outer_waters": 4, "hydrogen_bonds_taken_from_them": 2, "ωB97M-V_charge_on_them_e": 0.34, "B3LYP-D4_bonds_to_the_centre_Å": {"Cl": [2.291, 2.292, 2.306, 2.345], "H₂O": [2.074, 2.111]}, "ωB97M-V_chemical_potential_less_that_with_no_outer_waters_kJ_per_mol": -18.1}], "the_first_cluster's_B3LYP-D4_atoms_Å": "Ti 0.000 0.000 0.000; Cl -1.414 1.793 0.531; Cl 1.230 0.248 1.917; Cl 1.354 1.290 -1.325; Cl 1.026 -1.974 -0.607; O -1.385 -1.194 0.979; O -1.299 -0.297 -1.637; H -1.496 -2.149 0.668; H -2.319 -0.868 1.118; H -1.398 -1.252 -1.971; H -2.255 0.016 -1.520; O -4.625 -3.079 0.103; H -4.671 -2.817 -0.856; H -5.402 -3.631 0.277; O -1.548 3.330 -2.522; H -1.288 3.005 -1.642; H -1.278 2.606 -3.131; O 0.298 -3.261 -4.220; H 0.625 -2.358 -4.463; H 1.057 -3.700 -3.807; O -0.874 1.023 -4.032; H -1.660 0.819 -4.562; H -1.006 0.529 -3.188; O -1.714 -2.726 -2.474; H -0.975 -3.012 -3.070; H -1.643 -3.228 -1.629; O -1.923 -3.609 0.110; H -2.902 -3.626 0.212; H -1.553 -4.385 0.595; O -3.830 0.329 -1.418; H -4.017 0.207 -0.461; H -4.047 1.267 -1.654; O -0.757 -5.712 1.424; H -1.144 -6.577 1.218; H -0.824 -5.639 2.390; O -4.445 -2.164 -2.448; H -3.521 -2.447 -2.625; H -4.343 -1.220 -2.191; O -4.241 2.914 -2.155; H -4.714 2.998 -2.996; H -3.299 3.138 -2.362; O 1.133 -0.726 -4.871; H 0.437 -0.065 -4.644; H 1.284 -0.617 -5.822; O -3.987 -0.646 1.154; H -4.422 -0.376 1.977; H -4.349 -1.537 0.917"}], "run_times": ["a search by a learned potential (OrbMol-v2, with a cheap continuum), with single points by B3LYP-D4 in C-PCM water in PySCF, 3 runs (3 to 19 atoms): 18 to 213 s each on 8 vCPUs (AMD EPYC).", "relaxation of the likeliest forms by B3LYP-D4 in C-PCM water, in PySCF, 2 runs (11 to 16 atoms): 297 to 480 s each on 8 vCPUs (AMD EPYC).", "a search by a learned potential (OrbMol-v2, with a cheap continuum), with single points and forces by B3LYP-D4 in C-PCM water in PySCF, 2 runs (16 to 17 atoms): 157 to 217 s each on 8 vCPUs (AMD EPYC).", "relaxation of the likeliest forms by B3LYP-D4 in C-PCM water, in PySCF (3 atoms): 17 s on 4 vCPUs (AMD EPYC).", "vibrations by B3LYP-D4 in C-PCM water, in PySCF (3 atoms): 5 s on 4 vCPUs (AMD EPYC).", "def2-TZVPD single points in PySCF, in four functionals in SMD water, and in ωB97M-V also in C-PCM and a vacuum, 7 runs (1 to 13 atoms): 9 to 409 s each on 4 vCPUs (AMD EPYC).", "vibrations by B3LYP-D4 in C-PCM water, in PySCF, 2 runs (11 to 13 atoms): 133 to 157 s each on 16 vCPUs (AMD EPYC).", "a search for forms with more bound waters by a learned potential (OrbMol-v2, with a cheap continuum), with single points by B3LYP-D4 in C-PCM water in PySCF, 2 runs (14 to 16 atoms): 38 to 48 s each on 8 vCPUs (AMD EPYC).", "a search of outer waters by a learned potential (OrbMol-v2, with a cheap continuum), 5 runs (37 to 49 atoms): 419 to 916 s each on 32 vCPUs (AMD EPYC, Intel Xeon).", "relaxation with outer waters by B3LYP-D4 in C-PCM water, in PySCF, 7 runs (37 to 49 atoms): 310 to 1,365 s each on 16 vCPUs (AMD EPYC, Intel Xeon).", "a search of outer waters by a learned potential (OrbMol-v2, with a cheap continuum), with a closed-shell stand-in for the centre, 2 runs (47 to 49 atoms): 1,024 to 1,216 s each on 32 vCPUs (AMD EPYC).", "vibrations with outer waters by B3LYP-D4 in C-PCM water, in PySCF, 7 runs (37 to 49 atoms): 642 to 2,223 s each on 32 vCPUs (AMD EPYC).", "def2-TZVPD single points in PySCF, in three functionals in SMD water, 2 runs (47 to 49 atoms): 1,278 to 1,530 s each on 16 vCPUs (AMD EPYC).", "single point by B3LYP-D4 in C-PCM water, in PySCF (1 atoms): 11 s on 4 vCPUs (AMD EPYC).", "def2-TZVPD single points in PySCF, in three functionals in SMD water, 3 runs (37 atoms): 535 to 639 s each on 8 vCPUs (AMD EPYC, Intel Xeon)."]}